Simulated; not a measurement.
{"formula": "K3YF6", "space_group": "P2_1/c", "property": "the optical frequencies, with the atoms that move in each", "method": {"name": "lattice dynamics at Γ, starting from the crystal as relaxed in r²SCAN+D3", "program": "our DFT code", "run_in": "r²SCAN+D3", "as_run": ["Our DFT code calculated the vibrations at Γ by perturbation theory in r²SCAN+D3, for the relaxed crystal."], "in_general": "The harmonic frequencies at the zone centre of the primitive cell are calculated in the ground state's own method and magnetic order, for a metal or an insulator. They leave out the longitudinal shift, anharmonicity and the rest of the zone, so they can't show that a crystal is stable. Against 15 or more crystals' measurements, r²SCAN's and HSE06's highest frequency was typically 2 or 3% off, more if soft. Our DFT code gives the force constants, or VASP the forces on displaced atoms, from which our own scripts take them. The scripts impose the crystal's symmetry and the acoustic sum rule, and find the modes."}, "notes": ["Our DFT code calculated the vibrations at Γ by perturbation theory in r²SCAN+D3, for the relaxed crystal."], "structure": {"cell": {"a": 6.259, "b": 6.545, "c": 10.73, "beta": 124.13}, "sites": [["K", "2a", 0, 0, 0], ["K", "4e", 0.2224, 0.0572, 0.7432], ["Y", "2d", 0.5, 0, 0.5], ["F", "4e", 0.1686, 0.1786, 0.4485], ["F", "4e", 0.2515, 0.7313, 0.4229], ["F", "4e", 0.3971, 0.0636, 0.2741]], "relaxed_in": "r²SCAN+D3", "starting_structure": "a calculated one from the Materials Project"}, "values": {"lowest_optical_vibration_at_Γ_in_cm⁻¹": 36, "highest_vibration_at_Γ_without_the_longitudinal_shift_in_cm⁻¹": 469}, "notes_on_the_results": {"notes": ["Optical vibrations at Γ in cm⁻¹, each with the element that has the largest share of its kinetic energy: 36 (52% F), 49 (56% F), 59 (78% F), 60 (60% F), 73 (35% K), 74 (84% F), 81 (65% K), 84 (41% K), 92 (55% K), 97 (63% F), 103 (64% F), 104 (65% F), 108 (83% K), 111 (70% K), 115 (50% K), 115 (48% K), 123 (62% K), 131 (52% F), 134 (55% K), 136 (67% F), 140 (69% K), 148 (48% K), 151 (60% K), 154 (79% K), 161 (48% K), 162 (59% F), 162 (51% K), 167 (46% F), 167 (42% K), 181 (46% K), 183 (60% K), 187 (42% K), 197 (73% F), 198 (73% F), 202 (86% F), 214 (62% F), 215 (99% F), 222 (88% F), 223 (99% F), 224 (57% F), 230 (90% F), 231 (54% F), 237 (49% F), 245 (99% F), 250 (71% F), 369 (100% F), 378 (100% F), 380 (75% F), 380 (100% F), 384 (74% F), 388 (74% F), 402 (73% F), 404 (99% F), 407 (74% F), 418 (69% F), 466 (100% F), 469 (100% F). In a polar crystal these are the transverse frequencies.", "Each element's frequency in cm⁻¹, if one of its atoms moved in every primitive cell, all in step, with the other atoms held, as a root mean square over sites and directions: K 143, Y 236 and F 260. The root mean square of all the frequencies at Γ, with the three acoustic ones as zero, is 228 cm⁻¹."]}, "run_times": {"this_calculation": ["Our DFT code, r²SCAN+D3 DFPT Γ-point phonons with their ground state (20 atoms, 24 k-points): 23 s on 16 vCPUs (AMD EPYC)."]}}